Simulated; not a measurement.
{"formula": "TaPd2", "space_group": "Immm", "property": "orbital make-up of the electronic states", "method": {"name": "r²SCAN, with Löwdin's projections of the states", "program": "our DFT code", "known_error": "In our tests on 61 crystals, our DFT code and VASP agreed within 0.05 eV on a centre and 1 point on a share nine times in ten, but another choice of orbitals often changes a share by 10 to 60% of itself, and typically moves a centre by 0.1 eV, or by 0.3 for an early metal's d and 0.7 for a metal's p."}, "notes": ["Our DFT code projects the states on free atoms' orbitals, made orthogonal by Löwdin's method, and our own script averages over energy, so counts and shares are approximate.", "A shell's centre is the mean energy of the middle 80% of its filled states, over all its element's atoms, and its marks are the means around their 10% and 90% points. Its count includes its share of the bonds, so a formally empty shell has one too.", "Energies are from the Fermi level, and states are counted down to −12 eV, or −17 for Ta 5d. A shell may have gaps between its marks, so its centre is a mean and needn't be a level. Weight in a distant band can pull a mark far out, and the centre too.", "Densities of states are of both spins, and are converged to about 5%, except beside narrow peaks and in dips. Those at the Fermi level are averaged over about 0.1 eV, so beside a steep edge they take in its tail.", "The rest of the states lies in shells that aren't named, such as most elements' outer s, or in no orbital, as between the atoms. Most metals' empty p shells aren't projected on, so their neighbours' counts and shares take in part of that weight.", "These states are calculated without spin–orbit coupling, which would split Ta 5d."], "caution": "The crystal's structure or ground state is in some doubt; see the notes after the results.", "values": {"filled_shells": {"Ta 5d": {"electrons_per_atom": 3.8, "centre_eV": -2.74, "lower_mark_eV": -5.4, "upper_mark_eV": -0.4}, "Pd 4d": {"electrons_per_atom": 9.2, "centre_eV": -3.61, "lower_mark_eV": -5.4, "upper_mark_eV": -1.7}}, "states_at_the_fermi_level_per_eV_per_atom": 0.57, "mean_states_per_eV_per_atom_in_ranges_from_the_fermi_level": {"−1.5 to 0 eV": 0.68, "−0.3 to 0 eV": 0.56, "0 to 0.3 eV": 0.55, "0 to 1.5 eV": 0.45}, "shares_at_the_fermi_level_percent": {"Ta 5d": 57, "Pd 4d": 25, "the rest": 18}, "states_at_the_fermi_level_per_eV_per_atom_of_its_element": {"Ta 5d": 0.97, "Pd 4d": 0.21}}, "structure": {"cell": {"a": 2.881, "b": 3.83, "c": 8.447}, "sites": [["Ta", "2a", 0, 0, 0], ["Pd", "4i", 0, 0, 0.335]], "relaxed_in": "r²SCAN", "starting_structure": "a measured one from the Crystallography Open Database"}, "ground_state": {"method": "r²SCAN", "program": "our DFT code", "energy_above_hull_meV_per_atom": 0, "magnetic_order": "none"}, "notes_on_the_results": {"notes": ["Within 1.5 eV of the Fermi level the density of states, per eV and atom and averaged over about 0.1 eV, is highest (1.19) at the lower end of that range. Within 1.5 eV of the Fermi level it is lowest (0.33) at +1.45 eV.", "The remaining notes are on the crystal's structure and ground state.", "Learned potentials relaxed some other structures of this formula and put them higher, and DFT didn't calculate them, so one may still be lower."]}, "run_times": {"this_property": ["Our DFT code, r²SCAN single point with density of states (3 atoms, 13×13×13 k-mesh, 24×24×24 k-mesh for the density of states): 16 s on 16 vCPUs (AMD EPYC)."]}}